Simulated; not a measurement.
{"formula": "YNiAl2", "space_group": "Cmcm", "property": "relaxed structure and ground state", "method": {"name": "LDA", "program": "dft", "in_general": "The crystal is relaxed with density functional theory in a plane-wave PAW code, using LDA, the local density approximation, with spin. DFT starts from a learned potential's guess (PET-MAD or PET-OMat) where that lies near the starting structure, and from the starting structure too where the guess goes far. A few collinear magnetic orders are tried wherever a moment survives, and the relaxation keeps the starting symmetry unless such an order lowers it. All this is at 0 K, for perfectly ordered crystals, without zero-point energy, spin–orbit coupling, a Hubbard U or long-range dispersion forces.", "caveats": ["Its PAW files were made for PBE, and in tests two programs' LDA formation energies typically differed by 0.01 eV per atom, and by 0.02 in oxides."]}, "structure": {"cell": {"a": 3.978, "b": 10.065, "c": 6.735}, "sites": [["Y", "4c", 0, 0.0602, 0.25], ["Ni", "4c", 0, 0.7846, 0.25], ["Al", "8f", 0, 0.3417, 0.0542]], "relaxed_in": "LDA", "starting_structure": "a calculated one from the Materials Project", "before_relaxation": {"space_group": "Cmcm", "cell": {"a": 4.018, "b": 10.292, "c": 6.85}, "sites": [["Y", "4c", 0, 0.0592, 0.25], ["Ni", "4c", 0, 0.7838, 0.25], ["Al", "8f", 0, 0.3381, 0.0557]]}}, "values": {"volume_Å3_per_atom": 16.86, "density_g_per_cm3": 4.96, "formation_energy_eV_per_atom": -0.684, "band_gap_eV": 0.0, "magnetic_order": "none"}, "notes_on_the_results": {"notes": ["Relaxed YNiAl₂: space group Cmcm, 8 atoms in the primitive cell, 16.86 Å³ per atom, 4.96 g/cm³", "Neighbours: Y has 3 Ni (1 at 2.77 and 2 at 3.01 Å), 10 Al (4 at 3.02, 2 at 3.12 and 4 at 3.25 Å) and 2 Y at 3.58 Å. Ni has 6 Al (2 at 2.41 and 4 at 2.45 Å) and 3 Y (1 at 2.77 and 2 at 3.01 Å). Al has 3 Ni (1 at 2.41 and 2 at 2.45 Å), 3 Al (1 at 2.64 and 2 at 2.81 Å) and 5 Y (2 at 3.02, 1 at 3.12 and 2 at 3.25 Å). The shortest Ni–Ni distance is 3.97 Å.", "Formation energy: −0.684 eV per atom, from hcp Y (space group P6_3/mmc), ferromagnetic fcc Ni (space group Fm-3m) and fcc Al (space group Fm-3m).", "Magnetism: no moments. No lower state came from starting with parallel or opposed spins.", "Band gap (LDA): none, so it is a metal. The density of states at the Fermi level, averaged over about 0.1 eV, is 0.45 per eV per atom."]}, "run_times": {"this_calculation": ["LDA single point, 10 runs: from 4 s (8 atoms, 240 k-points, light settings) to 14 s (16 atoms, 120 k-points, spin-polarised, light settings) on 4 vCPUs (AMD EPYC), summing to 81 s.", "LDA single point, 2 runs (16 atoms, 144 k-points, spin-polarised, light settings): 7 to 8 s each on 16 vCPUs (AMD EPYC).", "LDA relaxation (8 atoms, 300 k-points, 5 steps): 11 s on 4 vCPUs (AMD EPYC).", "LDA single point with band energies (8 atoms, 320 k-points, bands at 286 k-points): 11 s on 4 vCPUs (AMD EPYC).", "Together these used 11 vCPU-minutes."]}}